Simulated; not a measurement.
{"material": "VPd₃ on ZnO(0001)", "family": "contacts to zinc oxide and gallium oxide", "design": {"semiconductor": "ZnO", "face": "(0001)", "contact": "VPd3"}, "name": "VPd₃ on ZnO(0001)", "semiconductor": "ZnO", "semiconductor_face": "(0001)", "contact": "VPd3", "contact_structure": "relaxed from COD 2311010", "contact_space_group": "I4/mmm", "spin": "none, so any magnetic order is left out", "terminating_element": null, "segregated_element": null, "method": "Periodic cells of alternating semiconductor and contact, each with two interfaces and its own orientation of the contact, which takes the strain. The learned potential PET-MAD chose each cell's endings and arrangement. Our DFT code then relaxed all but the semiconductor's middle in r²SCAN (PAW, 480 eV). A barrier joins r²SCAN's Fermi level to the bulk's HSE06 band edges through the electrostatic potential in that middle, with spin–orbit coupling in the valence edge. It is the named face's, and the interface energy is the mean of that face's and the opposite one's. The interface energy is against the bulk semiconductor and the strained contact, whose strain energy is the learned potential's, at the chemical potentials given, which are in the middle of any range that is left free, and against the pure element for any added atoms. That with no reservoir has each cell at the potentials that favour it least, of those that the two crystals allow. A relaxation has settled once its forces are under 0.12 eV/Å and the next step promises under 0.03 eV, or once they are under 0.35 eV/Å and two steps have gained under 0.03 eV.", "check_against_measurements": {"summary": "This method failed its comparison with measurements on such contacts. Against published electron barriers of 28 contacts on ZnO and β-Ga₂O₃, it was 0.57 eV off (root mean square), and 0.28 eV too low on average. The difference between two contacts was 0.75 eV off, which is worse than the 0.25 eV of predicting none, as it makes barriers vary with the metal far more than measured ones do. Compounds and interface energies are unchecked. That comparison came before the search was made to favour stoichiometric faces, and a rerun of most of its cases was still worse than predicting none. The calculated gaps of ZnO and β-Ga₂O₃ are only 2.50 and 4.19 eV, against a measured 3.35 (as quoted in Allen's thesis, University of Canterbury, 2008) and 4.88 (as quoted by Mock et al., Physical Review B 96, 245205, 2017), so hole barriers are probably too low. So these values are this method's, and aren't known to be a real contact's.", "properties": {}}, "notes": ["on this polar face the barrier is rough, as the potential's slope in the semiconductor's middle is followed in a straight line to the face", "every interface is clean and at 0 K; the search lets the outer 3 to 4 Å of each crystal mix, which for a reactive metal can take up most or all of the contact, as that may be only 11 Å thick", "the search is short and can miss the lowest arrangement, and the barriers have no image lowering or band bending", "the k-mesh is shifted to leave out the zone's centre, so states at a band's very edge aren't sampled; a negative barrier means that the Fermi level lies in the band, and its size is rough", "VASP supplied the band edges' small steps from the k-mesh to the true extrema, and the spin–orbit shift", "in choosing the cells, any more or less O than a stoichiometric face has was priced at whichever end of the semiconductor's range of chemical potentials favours it least", "the search could add or remove outer atoms, so the element that meets the contact needn't be the one that usually ends this face"], "caution": "Some of these results are doubtful; see the notes after them.", "electron_barrier_eV": -0.79, "hole_barrier_eV": 3.29, "hse06_band_gap_eV": 2.5, "interface_energy_J_per_m2": 0.78, "interface_energy_with_no_reservoir_J_per_m2": 1.17, "values_are": "means over the cells", "cells_without_a_result": 0, "barrier_standard_error_eV": 0.16, "barrier_standard_error_is": "from the 0.27 eV by which such a contact's cells usually scatter", "chemical_potentials_against_the_elements_eV": {"Zn": -1.64, "O": -1.64, "V": -0.49, "Pd": -0.16}, "cells": [{"contact_face": "(112)", "contact_strains_percent": [3.3, 2.7], "area_angstrom2": 54.5, "formula": "O54Pd40V15Zn54", "electron_barrier_eV": -0.69, "hole_barrier_eV": 3.19, "interface_energy_J_per_m2": 0.99, "rough_electron_barrier_at_the_opposite_face_eV": 0.36, "k_mesh": [6, 4, 1], "largest_force_eV_per_angstrom": 0.094, "relaxation_settled": true, "thickest_mixed_layer_angstrom": 2.6, "contact_atoms": 55, "contact_atoms_over_3.6_angstrom_from_the_semiconductors": 32, "structure_from_the_learned_potential": {"lattice_angstrom": [[0.0, 5.61, 0.0], [-9.716, 0.0, 0.0], [0.029, -1.309, 38.917]], "species": ["V", "V", "Pd", "Pd", "Pd", "Pd", "Pd", "Pd", "O", "Pd", "Pd", "Pd", "V", "V", "V", "Pd", "O", "O", "O", "O", "O", "Zn", "Zn", "Zn", "Zn", "Zn", "Zn", "O", "O", "O", "O", "O", "O", "Zn", "Zn", "Zn", "Zn", "Zn", "Zn", "O", "O", "O", "O", "O", "O", "Zn", "Zn", "Zn", "Zn", "Zn", "Zn", "O", "O", "O", "O", "O", "O", "Zn", "Zn", "Zn", "Zn", "Zn", "Zn", "O", "O", "O", "O", "O", "O", "Zn", "Zn", "Zn", "Zn", "Zn", "Zn", "O", "O", "O", "O", "O", "O", "Zn", "Zn", "Zn", "Zn", "Zn", "Zn", "O", "O", "O", "O", "O", "O", "Zn", "Zn", "Zn", "Zn", "Zn", "Zn", "Zn", "O", "O", "O", "O", "Zn", "Zn", "Zn", "Zn", "Zn", "O", "O", "O", "O", "O", "O", "O", "Zn", "Zn", "V", "Zn", "Zn", "Zn", "O", "V", "Pd", "Pd", "Pd", "Pd", "Pd", "Pd", "Zn", "Pd", "Pd", "Pd", "Pd", "Pd", "V", "Pd", "V", "V", "V", "Pd", "Pd", "Pd", "Pd", "Pd", "Pd", "V", "V", "Pd", "Pd", "Pd", "Pd", "Pd", "Pd", "V", "V", "Pd", "Pd", "Pd", "Pd", "Pd", "Pd"], "cartesian_positions_angstrom": [[-4.816, 3.636, -14.952], [-9.575, 3.44, -14.858], [-7.059, 2.145, -14.943], [-0.039, 0.816, -14.788], [-7.167, 4.933, -14.828], [-2.344, 4.909, -14.692], [-2.491, 2.112, -14.538], [-4.805, 0.635, -14.532], [-0.156, 3.571, -13.005], [-7.942, 0.867, -12.767], [-4.619, 2.908, -12.719], [-7.435, 3.49, -12.612], [-0.622, 5.314, -12.56], [-5.889, 5.263, -12.453], [-1.929, 3.32, -12.434], [-3.328, 5.498, -12.172], [-0.104, 0.036, -10.8], [-1.691, 2.79, -10.732], [-6.332, 5.612, -10.692], [-8.096, 2.834, -10.589], [-4.772, 2.787, -10.416], [-8.092, 4.73, -10.146], [-3.307, 1.562, -10.139], [-6.449, 1.945, -10.081], [0.004, 1.936, -10.108], [-1.913, 4.853, -10.087], [-4.571, 4.683, -10.042], [-8.106, 4.714, -8.195], [-1.625, 4.677, -8.192], [-0.016, 1.874, -8.169], [-3.203, 1.823, -8.165], [-6.494, 1.858, -8.11], [-4.832, 4.689, -8.107], [-4.838, 2.78, -7.551], [-8.102, 2.828, -7.528], [-1.632, 2.804, -7.52], [-6.474, 5.604, -7.495], [-9.722, 0.009, -7.513], [-3.227, 5.611, -7.427], [-6.481, -0.003, -5.531], [-8.103, 2.813, -5.557], [-3.232, -0.001, -5.494], [-4.854, 2.8, -5.565], [-0.002, 0.004, -5.555], [-1.618, 2.811, -5.557], [-8.101, 4.675, -4.898], [0.001, 1.874, -4.903], [-4.868, 4.659, -4.898], [-6.478, 1.876, -4.911], [-1.606, 4.668, -4.888], [-3.241, 1.884, -4.895], [-8.097, 4.675, -2.929], [0.0, 1.87, -2.929], [-4.858, 4.675, -2.929], [-6.478, 1.87, -2.929], [-1.619, 4.675, -2.929], [-3.239, 1.87, -2.929], [-6.478, 0.0, -2.296], [-8.097, 2.805, -2.296], [-3.239, 0.0, -2.296], [-4.858, 2.805, -2.296], [0.0, 0.0, -2.296], [-1.619, 2.805, -2.296], [-6.478, 0.0, -0.316], [-8.097, 2.805, -0.316], [-3.239, 0.0, -0.316], [-4.858, 2.805, -0.316], [0.0, 0.0, -0.316], [-1.619, 2.805, -0.316], [-8.097, 4.675, 0.316], [0.0, 1.87, 0.316], [-4.858, 4.675, 0.316], [-6.478, 1.87, 0.316], [-1.619, 4.675, 0.316], [-3.239, 1.87, 0.316], [-8.097, 4.675, 2.296], [0.0, 1.87, 2.296], [-4.858, 4.675, 2.296], [-6.478, 1.87, 2.296], [-1.619, 4.675, 2.296], [-3.239, 1.87, 2.296], [-6.478, 0.0, 2.929], [-8.097, 2.805, 2.929], [-3.239, 0.0, 2.929], [-4.858, 2.805, 2.929], [0.0, 0.0, 2.929], [-1.619, 2.805, 2.929], [-6.482, 0.009, 4.926], [-8.094, 2.804, 4.923], [-3.241, -0.007, 4.966], [-4.869, 2.801, 4.925], [0.002, 0.004, 4.926], [-1.614, 2.8, 4.925], [-8.097, 4.671, 5.502], [0.009, 1.871, 5.517], [-4.889, 4.66, 5.497], [-6.486, 1.87, 5.533], [-1.596, 4.66, 5.491], [-3.244, 1.893, 5.49], [-3.244, 5.604, 7.775], [-3.248, 1.883, 7.514], [-9.703, 1.867, 7.521], [-6.484, 1.868, 7.542], [-8.099, 4.672, 7.496], [-6.496, 5.616, 8.108], [0.009, 5.62, 8.086], [-8.099, 2.806, 8.104], [-1.608, 2.782, 8.152], [-4.871, 2.794, 8.183], [-4.882, 4.667, 7.541], [-1.605, 4.665, 7.537], [-1.61, 2.713, 10.086], [-4.849, 2.78, 10.126], [-8.111, 3.016, 10.128], [-6.647, 5.522, 10.123], [-9.574, 5.553, 10.11], [-5.032, 4.577, 11.087], [-1.466, 4.482, 11.032], [-8.127, 4.701, 10.704], [-3.236, 1.901, 10.912], [-6.388, 2.036, 11.174], [-0.052, 1.996, 11.171], [-3.206, 5.467, 11.133], [-3.163, 5.207, 13.082], [-0.533, 3.682, 13.163], [-5.687, 3.646, 13.292], [-7.962, 2.075, 13.189], [-3.073, 2.588, 13.278], [-5.449, 0.839, 13.194], [-0.888, 0.859, 13.286], [-7.99, 5.063, 13.322], [-3.82, 0.874, 15.334], [-8.729, 3.61, 15.423], [-1.504, 4.907, 15.39], [-4.034, 3.711, 15.499], [-8.901, 0.819, 15.499], [-6.422, 2.118, 15.379], [-6.327, 5.191, 15.456], [-1.501, 2.328, 15.39], [-9.612, 4.958, 17.614], [-4.745, 5.156, 17.586], [-4.731, 2.14, 17.591], [-9.6, 2.33, 17.636], [-2.249, 0.85, 17.547], [-7.236, 0.865, 17.648], [-2.359, 3.625, 17.64], [-7.094, 3.626, 17.557], [-8.02, 2.33, 19.738], [-3.149, 2.162, 19.753], [-3.139, 5.151, 19.769], [-8.001, 4.944, 19.76], [-0.798, 3.647, 19.86], [-5.478, 3.675, 19.722], [-0.69, 0.826, 19.779], [-5.604, 0.821, 19.806], [-6.321, 4.982, 21.958], [-1.499, 5.108, 22.022], [-1.525, 2.131, 22.087], [-6.383, 2.342, 21.873], [-8.75, 0.833, 21.902], [-3.991, 0.841, 22.03], [-8.86, 3.618, 21.987], [-3.865, 3.668, 21.95]]}, "structure_relaxed_in_r2scan": {"lattice_angstrom": [[0.0, 5.61, 0.0], [-9.716, 0.0, 0.0], [-0.044, -1.27, 38.828]], "species": ["V", "V", "Pd", "Pd", "Pd", "Pd", "Pd", "Pd", "O", "Pd", "Pd", "Pd", "V", "V", "V", "Pd", "O", "O", "O", "O", "O", "Zn", "Zn", "Zn", "Zn", "Zn", "Zn", "O", "O", "O", "O", "O", "O", "Zn", "Zn", "Zn", "Zn", "Zn", "Zn", "O", "O", "O", "O", "O", "O", "Zn", "Zn", "Zn", "Zn", "Zn", "Zn", "O", "O", "O", "O", "O", "O", "Zn", "Zn", "Zn", "Zn", "Zn", "Zn", "O", "O", "O", "O", "O", "O", "Zn", "Zn", "Zn", "Zn", "Zn", "Zn", "O", "O", "O", "O", "O", "O", "Zn", "Zn", "Zn", "Zn", "Zn", "Zn", "O", "O", "O", "O", "O", "O", "Zn", "Zn", "Zn", "Zn", "Zn", "Zn", "Zn", "O", "O", "O", "O", "Zn", "Zn", "Zn", "Zn", "Zn", "O", "O", "O", "O", "O", "O", "O", "Zn", "Zn", "V", "Zn", "Zn", "Zn", "O", "V", "Pd", "Pd", "Pd", "Pd", "Pd", "Pd", "Zn", "Pd", "Pd", "Pd", "Pd", "Pd", "V", "Pd", "V", "V", "V", "Pd", "Pd", "Pd", "Pd", "Pd", "Pd", "V", "V", "Pd", "Pd", "Pd", "Pd", "Pd", "Pd", "V", "V", "Pd", "Pd", "Pd", "Pd", "Pd", "Pd"], "cartesian_positions_angstrom": [[-4.76, 3.583, -14.9], [-9.474, 3.416, -14.766], [-7.013, 2.149, -14.85], [-0.042, 0.743, -14.788], [-7.121, 4.925, -14.775], [-2.361, 4.848, -14.645], [-2.453, 1.999, -14.451], [-4.775, 0.613, -14.522], [-0.102, 3.598, -12.92], [-8.039, 0.891, -12.738], [-4.611, 2.897, -12.659], [-7.453, 3.515, -12.54], [-0.676, 5.321, -12.563], [-5.926, 5.278, -12.449], [-1.912, 3.276, -12.458], [-3.347, 5.483, -12.166], [-0.095, 0.038, -10.795], [-1.69, 2.79, -10.725], [-6.384, 5.642, -10.684], [-8.113, 2.832, -10.495], [-4.785, 2.805, -10.344], [-8.117, 4.74, -10.129], [-3.324, 1.552, -10.191], [-6.454, 1.947, -10.057], [-0.026, 1.921, -10.103], [-1.933, 4.843, -10.114], [-4.584, 4.718, -10.052], [-8.117, 4.722, -8.158], [-1.638, 4.68, -8.195], [-0.028, 1.872, -8.142], [-3.201, 1.819, -8.163], [-6.499, 1.861, -8.062], [-4.842, 4.702, -8.091], [-4.828, 2.786, -7.591], [-8.114, 2.83, -7.542], [-1.646, 2.81, -7.536], [-6.479, 5.606, -7.49], [-9.742, 0.009, -7.516], [-3.231, 5.618, -7.438], [-6.483, -0.005, -5.509], [-8.109, 2.812, -5.546], [-3.233, -0.003, -5.485], [-4.852, 2.801, -5.567], [-0.01, 0.001, -5.542], [-1.622, 2.809, -5.55], [-8.105, 4.675, -4.909], [-0.003, 1.874, -4.917], [-4.867, 4.656, -4.912], [-6.476, 1.881, -4.931], [-1.612, 4.666, -4.899], [-3.245, 1.883, -4.91], [-8.097, 4.675, -2.929], [0.0, 1.87, -2.929], [-4.858, 4.675, -2.929], [-6.478, 1.87, -2.929], [-1.619, 4.675, -2.929], [-3.239, 1.87, -2.929], [-6.478, 0.0, -2.296], [-8.097, 2.805, -2.296], [-3.239, 0.0, -2.296], [-4.858, 2.805, -2.296], [0.0, 0.0, -2.296], [-1.619, 2.805, -2.296], [-6.478, 0.0, -0.316], [-8.097, 2.805, -0.316], [-3.239, 0.0, -0.316], [-4.858, 2.805, -0.316], [0.0, 0.0, -0.316], [-1.619, 2.805, -0.316], [-8.097, 4.675, 0.316], [0.0, 1.87, 0.316], [-4.858, 4.675, 0.316], [-6.478, 1.87, 0.316], [-1.619, 4.675, 0.316], [-3.239, 1.87, 0.316], [-8.097, 4.675, 2.296], [0.0, 1.87, 2.296], [-4.858, 4.675, 2.296], [-6.478, 1.87, 2.296], [-1.619, 4.675, 2.296], [-3.239, 1.87, 2.296], [-6.478, 0.0, 2.929], [-8.097, 2.805, 2.929], [-3.239, 0.0, 2.929], [-4.858, 2.805, 2.929], [0.0, 0.0, 2.929], [-1.619, 2.805, 2.929], [-6.484, 0.007, 4.91], [-8.097, 2.801, 4.907], [-3.244, -0.007, 4.942], [-4.873, 2.802, 4.912], [-0.003, 0.002, 4.909], [-1.616, 2.801, 4.911], [-8.1, 4.67, 5.519], [0.007, 1.87, 5.537], [-4.89, 4.663, 5.519], [-6.489, 1.87, 5.552], [-1.599, 4.662, 5.517], [-3.245, 1.893, 5.509], [-3.249, 5.607, 7.831], [-3.252, 1.879, 7.508], [-9.709, 1.868, 7.515], [-6.496, 1.87, 7.535], [-8.108, 4.67, 7.489], [-6.51, 5.62, 8.145], [0.008, 5.623, 8.124], [-8.107, 2.811, 8.158], [-1.613, 2.78, 8.193], [-4.88, 2.794, 8.212], [-4.887, 4.676, 7.536], [-1.614, 4.669, 7.537], [-1.619, 2.718, 10.108], [-4.84, 2.806, 10.129], [-8.139, 3.027, 10.143], [-6.672, 5.493, 10.126], [-9.586, 5.554, 10.12], [-5.045, 4.624, 11.102], [-1.473, 4.496, 11.068], [-8.149, 4.711, 10.769], [-3.248, 1.932, 10.979], [-6.356, 2.149, 11.259], [-0.061, 2.03, 11.219], [-3.207, 5.496, 11.142], [-3.182, 5.191, 13.103], [-0.495, 3.677, 13.16], [-5.622, 3.697, 13.314], [-7.939, 2.102, 13.223], [-3.027, 2.611, 13.344], [-5.399, 0.897, 13.21], [-0.87, 0.83, 13.287], [-7.973, 5.079, 13.377], [-3.75, 0.857, 15.331], [-8.734, 3.614, 15.448], [-1.514, 4.844, 15.374], [-4.071, 3.704, 15.543], [-8.937, 0.818, 15.512], [-6.427, 2.199, 15.363], [-6.296, 5.252, 15.473], [-1.443, 2.286, 15.411], [-9.605, 4.989, 17.595], [-4.751, 5.108, 17.597], [-4.708, 2.073, 17.595], [-9.57, 2.354, 17.668], [-2.19, 0.829, 17.524], [-7.247, 0.851, 17.657], [-2.354, 3.607, 17.637], [-7.066, 3.624, 17.541], [-8.018, 2.271, 19.727], [-3.15, 2.193, 19.751], [-3.149, 5.176, 19.738], [-8.013, 4.895, 19.753], [-0.839, 3.642, 19.866], [-5.474, 3.659, 19.69], [-0.68, 0.82, 19.777], [-5.624, 0.809, 19.803], [-6.307, 5.025, 21.968], [-1.522, 5.086, 21.95], [-1.527, 2.077, 22.088], [-6.419, 2.357, 21.844], [-8.74, 0.811, 21.893], [-4.014, 0.846, 22.017], [-8.89, 3.584, 21.965], [-3.883, 3.663, 21.908]]}}, {"contact_face": "(001)", "contact_strains_percent": [3.3, -0.6], "area_angstrom2": 45.4, "formula": "O50Pd27V11Zn47", "electron_barrier_eV": -0.69, "hole_barrier_eV": 3.19, "interface_energy_J_per_m2": 0.08, "rough_electron_barrier_at_the_opposite_face_eV": 1.21, "k_mesh": [6, 4, 1], "largest_force_eV_per_angstrom": 0.052, "relaxation_settled": true, "thickest_mixed_layer_angstrom": 0.7, "contact_atoms": 38, "contact_atoms_over_3.6_angstrom_from_the_semiconductors": 19, "structure_from_the_learned_potential": {"lattice_angstrom": [[0.0, 5.61, 0.0], [-8.097, -2.805, 0.0], [-2.325, -0.325, 37.854]], "species": ["Pd", "Pd", "Pd", "Pd", "Pd", "Pd", "Zn", "V", "V", "Pd", "Pd", "Pd", "O", "O", "O", "O", "O", "Zn", "Zn", "Zn", "Zn", "O", "O", "O", "O", "O", "Zn", "Zn", "Zn", "Zn", "Zn", "O", "O", "O", "O", "O", "Zn", "Zn", "Zn", "Zn", "Zn", "O", "O", "O", "O", "O", "Zn", "Zn", "Zn", "Zn", "Zn", "O", "O", "O", "O", "O", "Zn", "Zn", "Zn", "Zn", "Zn", "O", "O", "O", "O", "O", "Zn", "Zn", "Zn", "Zn", "Zn", "O", "O", "O", "O", "O", "Zn", "Zn", "Zn", "Zn", "Zn", "O", "O", "O", "O", "O", "Zn", "Zn", "Zn", "Zn", "Zn", "O", "O", "O", "O", "O", "Zn", "Zn", "Zn", "Zn", "Zn", "O", "O", "O", "O", "O", "V", "V", "V", "Zn", "Zn", "Pd", "Pd", "Pd", "Pd", "Pd", "Pd", "V", "Pd", "V", "Pd", "V", "Pd", "Pd", "Pd", "Pd", "Pd", "Pd", "Pd", "V", "Pd", "V", "Pd", "V", "Pd"], "cartesian_positions_angstrom": [[-2.331, 4.353, -14.752], [-2.304, 1.55, -14.684], [-7.72, 1.551, -14.666], [-5.012, 1.475, -14.577], [-5.051, -1.262, -14.516], [-7.703, -1.302, -14.526], [-3.67, 2.958, -12.834], [-0.904, 0.071, -12.808], [-6.535, 0.18, -12.746], [-0.963, 3.055, -12.692], [-3.335, 0.116, -12.617], [-6.392, 2.575, -12.464], [-0.368, 0.183, -11.148], [-4.599, 2.906, -11.133], [-6.449, -0.337, -11.096], [-1.611, 2.859, -10.617], [-3.301, 0.038, -10.489], [-8.108, -0.898, -10.103], [-4.844, -1.076, -10.094], [-3.308, 1.92, -10.05], [-1.685, 4.684, -10.014], [-8.08, -0.951, -8.192], [-4.879, -0.962, -8.168], [-3.237, 1.905, -8.103], [-1.609, 4.7, -8.09], [-6.477, 1.862, -8.092], [-3.273, 0.011, -7.519], [-6.471, 0.044, -7.536], [-1.597, 2.805, -7.499], [-8.03, 2.783, -7.507], [-4.919, 2.774, -7.498], [-6.478, -0.009, -5.541], [-3.247, 0.002, -5.544], [-4.851, 2.808, -5.511], [-0.008, 0.008, -5.52], [-1.611, 2.806, -5.533], [0.008, 1.87, -4.904], [-4.864, -0.935, -4.907], [-6.48, 1.864, -4.918], [-1.624, 4.681, -4.913], [-3.236, 1.871, -4.91], [0.0, 1.87, -2.929], [-4.858, -0.935, -2.929], [-6.478, 1.87, -2.929], [-1.619, 4.675, -2.929], [-3.239, 1.87, -2.929], [-6.478, 0.0, -2.296], [-3.239, 0.0, -2.296], [-4.858, 2.805, -2.296], [0.0, 0.0, -2.296], [-1.619, 2.805, -2.296], [-6.478, 0.0, -0.316], [-3.239, 0.0, -0.316], [-4.858, 2.805, -0.316], [0.0, 0.0, -0.316], [-1.619, 2.805, -0.316], [0.0, 1.87, 0.316], [-4.858, -0.935, 0.316], [-6.478, 1.87, 0.316], [-1.619, 4.675, 0.316], [-3.239, 1.87, 0.316], [0.0, 1.87, 2.296], [-4.858, -0.935, 2.296], [-6.478, 1.87, 2.296], [-1.619, 4.675, 2.296], [-3.239, 1.87, 2.296], [-6.478, 0.0, 2.929], [-3.239, 0.0, 2.929], [-4.858, 2.805, 2.929], [0.0, 0.0, 2.929], [-1.619, 2.805, 2.929], [-6.48, -0.002, 4.928], [-3.236, -0.001, 4.926], [-4.86, 2.801, 4.93], [-0.006, -0.002, 4.923], [-1.621, 2.81, 4.929], [-0.005, 1.864, 5.508], [-4.856, -0.935, 5.503], [-6.487, 1.87, 5.506], [-1.62, 4.676, 5.526], [-3.237, 1.866, 5.511], [-0.007, 1.856, 7.515], [-6.498, 1.872, 7.515], [-4.852, -0.935, 7.514], [-1.617, 4.684, 7.543], [-3.232, 1.862, 7.524], [-4.865, 2.795, 8.05], [-6.486, -0.006, 8.056], [-1.614, 2.807, 8.085], [-3.243, -0.004, 8.106], [-8.099, -2.801, 8.132], [-6.489, -0.016, 10.06], [-4.866, 2.777, 10.058], [-1.607, 2.818, 10.097], [-3.268, -0.001, 10.152], [-8.09, -2.789, 10.181], [-3.233, 1.882, 10.618], [-4.889, -0.967, 10.622], [-6.48, 1.839, 10.654], [-8.089, -0.913, 10.704], [-1.631, 4.686, 10.713], [-3.15, 2.288, 12.642], [-5.331, -1.374, 12.596], [-6.07, 1.476, 12.618], [-1.72, 4.653, 12.691], [0.016, 2.35, 12.722], [-4.826, 2.573, 13.317], [-1.555, 2.884, 13.377], [-6.309, -0.168, 13.555], [-3.245, -0.203, 13.927], [-0.472, -0.129, 14.022], [-4.705, 1.202, 15.48], [-4.683, 3.972, 15.546], [-1.93, 1.302, 15.578], [-7.36, 1.19, 15.674], [-7.318, -1.548, 15.645], [-1.945, 3.986, 15.712], [-5.99, 2.596, 17.51], [-3.38, 2.56, 17.482], [-3.326, -0.172, 17.549], [-0.629, 5.468, 17.502], [-0.586, 2.593, 17.542], [-5.924, -0.185, 17.507], [-4.65, 4.003, 19.452], [-4.67, 1.216, 19.46], [-1.959, 1.224, 19.41], [-1.96, 4.006, 19.402], [-7.367, 1.206, 19.394], [-7.348, -1.584, 19.395], [-0.585, 5.436, 21.337], [-6.093, 2.61, 21.34], [-6.032, -0.188, 21.351], [-3.266, -0.153, 21.314], [-3.284, 2.596, 21.325], [-0.598, 2.573, 21.342]]}, "structure_relaxed_in_r2scan": {"lattice_angstrom": [[0.0, 5.61, 0.0], [-8.097, -2.805, 0.0], [-2.301, -0.331, 37.82]], "species": ["Pd", "Pd", "Pd", "Pd", "Pd", "Pd", "Zn", "V", "V", "Pd", "Pd", "Pd", "O", "O", "O", "O", "O", "Zn", "Zn", "Zn", "Zn", "O", "O", "O", "O", "O", "Zn", "Zn", "Zn", "Zn", "Zn", "O", "O", "O", "O", "O", "Zn", "Zn", "Zn", "Zn", "Zn", "O", "O", "O", "O", "O", "Zn", "Zn", "Zn", "Zn", "Zn", "O", "O", "O", "O", "O", "Zn", "Zn", "Zn", "Zn", "Zn", "O", "O", "O", "O", "O", "Zn", "Zn", "Zn", "Zn", "Zn", "O", "O", "O", "O", "O", "Zn", "Zn", "Zn", "Zn", "Zn", "O", "O", "O", "O", "O", "Zn", "Zn", "Zn", "Zn", "Zn", "O", "O", "O", "O", "O", "Zn", "Zn", "Zn", "Zn", "Zn", "O", "O", "O", "O", "O", "V", "V", "V", "Zn", "Zn", "Pd", "Pd", "Pd", "Pd", "Pd", "Pd", "V", "Pd", "V", "Pd", "V", "Pd", "Pd", "Pd", "Pd", "Pd", "Pd", "Pd", "V", "Pd", "V", "Pd", "V", "Pd"], "cartesian_positions_angstrom": [[-2.362, 4.358, -14.746], [-2.322, 1.564, -14.625], [-7.746, 1.565, -14.647], [-5.041, 1.481, -14.543], [-5.075, -1.269, -14.518], [-7.73, -1.286, -14.501], [-3.708, 2.95, -12.822], [-0.963, 0.069, -12.842], [-6.511, 0.159, -12.803], [-0.988, 3.118, -12.675], [-3.413, 0.082, -12.602], [-6.44, 2.548, -12.389], [-0.441, 0.208, -11.172], [-4.581, 2.892, -11.087], [-6.444, -0.421, -11.162], [-1.569, 2.868, -10.6], [-3.284, 0.04, -10.49], [-8.078, -0.916, -10.107], [-4.838, -1.066, -10.102], [-3.259, 1.921, -10.049], [-1.668, 4.691, -9.997], [-8.066, -0.959, -8.189], [-4.876, -0.963, -8.167], [-3.227, 1.902, -8.091], [-1.6, 4.699, -8.065], [-6.473, 1.86, -8.088], [-3.268, 0.009, -7.521], [-6.464, 0.041, -7.537], [-1.581, 2.8, -7.504], [-8.024, 2.784, -7.498], [-4.908, 2.774, -7.505], [-6.474, -0.011, -5.536], [-3.245, -0.0, -5.538], [-4.848, 2.806, -5.509], [-0.001, 0.006, -5.507], [-1.604, 2.803, -5.53], [0.013, 1.87, -4.907], [-4.86, -0.938, -4.913], [-6.473, 1.862, -4.925], [-1.622, 4.679, -4.921], [-3.23, 1.87, -4.919], [0.0, 1.87, -2.929], [-4.858, -0.935, -2.929], [-6.478, 1.87, -2.929], [-1.619, 4.675, -2.929], [-3.239, 1.87, -2.929], [-6.478, 0.0, -2.296], [-3.239, 0.0, -2.296], [-4.858, 2.805, -2.296], [0.0, 0.0, -2.296], [-1.619, 2.805, -2.296], [-6.478, 0.0, -0.316], [-3.239, 0.0, -0.316], [-4.858, 2.805, -0.316], [0.0, 0.0, -0.316], [-1.619, 2.805, -0.316], [0.0, 1.87, 0.316], [-4.858, -0.935, 0.316], [-6.478, 1.87, 0.316], [-1.619, 4.675, 0.316], [-3.239, 1.87, 0.316], [0.0, 1.87, 2.296], [-4.858, -0.935, 2.296], [-6.478, 1.87, 2.296], [-1.619, 4.675, 2.296], [-3.239, 1.87, 2.296], [-6.478, 0.0, 2.929], [-3.239, 0.0, 2.929], [-4.858, 2.805, 2.929], [0.0, 0.0, 2.929], [-1.619, 2.805, 2.929], [-6.482, 0.001, 4.918], [-3.238, 0.001, 4.917], [-4.862, 2.802, 4.921], [-0.009, 0.0, 4.914], [-1.625, 2.812, 4.923], [-0.005, 1.868, 5.516], [-4.858, -0.933, 5.511], [-6.49, 1.873, 5.52], [-1.623, 4.681, 5.538], [-3.24, 1.868, 5.526], [-0.007, 1.864, 7.506], [-6.507, 1.877, 7.514], [-4.859, -0.932, 7.502], [-1.627, 4.692, 7.537], [-3.239, 1.862, 7.522], [-4.872, 2.802, 8.08], [-6.484, -0.001, 8.093], [-1.614, 2.812, 8.104], [-3.257, -0.005, 8.144], [-8.108, -2.79, 8.159], [-6.481, -0.003, 10.072], [-4.874, 2.781, 10.064], [-1.607, 2.825, 10.092], [-3.293, -0.005, 10.164], [-8.114, -2.765, 10.179], [-3.235, 1.889, 10.628], [-4.906, -0.98, 10.722], [-6.501, 1.861, 10.69], [-8.082, -0.889, 10.757], [-1.645, 4.693, 10.75], [-3.106, 2.268, 12.631], [-5.332, -1.437, 12.645], [-6.207, 1.567, 12.627], [-1.74, 4.653, 12.716], [0.037, 2.393, 12.726], [-4.776, 2.336, 13.443], [-1.532, 2.852, 13.379], [-6.102, -0.104, 13.571], [-3.299, -0.189, 13.913], [-0.474, -0.151, 14.05], [-4.688, 1.16, 15.65], [-4.677, 3.93, 15.531], [-1.94, 1.326, 15.545], [-7.33, 1.189, 15.7], [-7.306, -1.537, 15.594], [-1.943, 4.009, 15.696], [-6.011, 2.63, 17.515], [-3.328, 2.602, 17.504], [-3.307, -0.2, 17.548], [-0.618, 5.501, 17.477], [-0.579, 2.596, 17.534], [-5.95, -0.274, 17.522], [-4.645, 3.998, 19.475], [-4.671, 1.21, 19.411], [-1.953, 1.227, 19.401], [-1.948, 4.027, 19.403], [-7.366, 1.202, 19.364], [-7.35, -1.596, 19.42], [-0.586, 5.425, 21.328], [-6.077, 2.564, 21.325], [-6.018, -0.161, 21.368], [-3.277, -0.124, 21.305], [-3.289, 2.59, 21.312], [-0.6, 2.582, 21.333]]}}, {"contact_face": "(110)", "contact_strains_percent": [3.3, -2.4], "area_angstrom2": 63.6, "formula": "O63Pd48V16Zn63", "electron_barrier_eV": -1.0, "hole_barrier_eV": 3.5, "interface_energy_J_per_m2": 1.27, "rough_electron_barrier_at_the_opposite_face_eV": 0.75, "k_mesh": [6, 2, 1], "largest_force_eV_per_angstrom": 0.071, "relaxation_settled": true, "thickest_mixed_layer_angstrom": 1.3, "contact_atoms": 64, "contact_atoms_over_3.6_angstrom_from_the_semiconductors": 43, "structure_from_the_learned_potential": {"lattice_angstrom": [[0.0, 5.61, 0.0], [-11.336, -2.805, 0.0], [-4.826, -0.051, 38.869]], "species": ["Pd", "V", "Pd", "V", "Pd", "V", "Pd", "Pd", "Pd", "Pd", "Pd", "Pd", "Pd", "V", "Zn", "Pd", "V", "O", "O", "O", "O", "O", "O", "O", "Zn", "Zn", "Zn", "Zn", "Zn", "Zn", "O", "O", "O", "O", "O", "O", "O", "Zn", "Zn", "Zn", "Zn", "Zn", "Zn", "Zn", "O", "O", "O", "O", "O", "O", "O", "Zn", "Zn", "Zn", "Zn", "Zn", "Zn", "Zn", "O", "O", "O", "O", "O", "O", "O", "Zn", "Zn", "Zn", "Zn", "Zn", "Zn", "Zn", "O", "O", "O", "O", "O", "O", "O", "Zn", "Zn", "Zn", "Zn", "Zn", "Zn", "Zn", "O", "O", "O", "O", "O", "O", "O", "Zn", "Zn", "Zn", "Zn", "Zn", "Zn", "Zn", "O", "O", "O", "O", "O", "O", "O", "Zn", "Zn", "Zn", "Zn", "Zn", "Zn", "Zn", "Zn", "Zn", "O", "O", "O", "O", "O", "Zn", "Zn", "Zn", "Zn", "O", "O", "Zn", "O", "O", "O", "O", "Zn", "Zn", "O", "Zn", "O", "O", "Zn", "Zn", "Zn", "Zn", "Pd", "Pd", "Pd", "Pd", "V", "V", "Pd", "Pd", "Pd", "Pd", "Pd", "Pd", "V", "V", "V", "Pd", "Pd", "Pd", "Pd", "Pd", "Pd", "Pd", "Pd", "Pd", "V", "V", "V", "Pd", "Pd", "Pd", "Pd", "Pd", "Pd", "Pd", "Pd", "Pd", "V", "V", "V", "Pd", "Pd", "Pd", "Pd", "Pd", "Pd", "Pd", "Pd", "Pd"], "cartesian_positions_angstrom": [[-9.739, 3.242, -15.24], [-9.77, 0.212, -15.242], [-6.041, 0.464, -15.118], [-2.15, 0.297, -15.085], [-2.142, 3.328, -15.032], [-6.05, 3.056, -15.053], [-4.033, 1.683, -13.73], [-0.229, 1.66, -13.79], [-4.322, 4.53, -13.689], [-7.897, -1.099, -13.732], [-11.095, 1.615, -13.58], [-8.289, 1.604, -13.592], [-2.096, 0.068, -12.646], [-6.207, 0.35, -12.573], [-2.025, 3.012, -12.553], [-6.098, 2.873, -12.519], [-9.727, 1.819, -11.181], [-6.458, 0.04, -10.809], [-9.733, 0.15, -10.714], [-11.144, 2.722, -10.724], [-1.632, 2.809, -10.656], [-8.318, 2.723, -10.664], [-3.117, 0.014, -10.608], [-4.948, 2.805, -10.558], [-8.139, -0.942, -10.201], [-0.024, 1.851, -10.15], [-4.7, -0.953, -10.114], [-3.303, 1.864, -10.079], [-1.55, 4.653, -9.997], [-6.563, 1.919, -9.98], [-8.084, -0.943, -8.262], [-11.322, -0.958, -8.207], [-4.866, -0.904, -8.152], [-3.242, 1.892, -8.105], [-6.512, 1.869, -8.078], [-1.596, 4.678, -8.073], [-9.717, 1.858, -8.133], [-9.711, 0.035, -7.566], [-8.183, 2.805, -7.517], [-4.866, 2.828, -7.496], [-3.234, 0.016, -7.488], [-11.263, 2.787, -7.505], [-1.591, 2.781, -7.494], [-6.501, -0.025, -7.495], [-9.712, -0.009, -5.575], [-6.486, -0.001, -5.538], [-8.098, 2.816, -5.539], [-3.243, 0.002, -5.523], [-4.862, 2.811, -5.53], [0.001, 0.006, -5.525], [-1.612, 2.803, -5.529], [0.014, 1.871, -4.904], [-8.109, -0.935, -4.901], [-9.716, 1.858, -4.916], [-4.863, -0.931, -4.898], [-6.487, 1.875, -4.91], [-1.614, 4.678, -4.907], [-3.238, 1.876, -4.902], [0.0, 1.87, -2.929], [-8.097, -0.935, -2.929], [-9.716, 1.87, -2.929], [-4.858, -0.935, -2.929], [-6.478, 1.87, -2.929], [-1.619, 4.675, -2.929], [-3.239, 1.87, -2.929], [-9.716, 0.0, -2.296], [-6.478, 0.0, -2.296], [-8.097, 2.805, -2.296], [-3.239, 0.0, -2.296], [-4.858, 2.805, -2.296], [0.0, 0.0, -2.296], [-1.619, 2.805, -2.296], [-9.716, 0.0, -0.316], [-6.478, 0.0, -0.316], [-8.097, 2.805, -0.316], [-3.239, 0.0, -0.316], [-4.858, 2.805, -0.316], [0.0, 0.0, -0.316], [-1.619, 2.805, -0.316], [0.0, 1.87, 0.316], [-8.097, -0.935, 0.316], [-9.716, 1.87, 0.316], [-4.858, -0.935, 0.316], [-6.478, 1.87, 0.316], [-1.619, 4.675, 0.316], [-3.239, 1.87, 0.316], [0.0, 1.87, 2.296], [-8.097, -0.935, 2.296], [-9.716, 1.87, 2.296], [-4.858, -0.935, 2.296], [-6.478, 1.87, 2.296], [-1.619, 4.675, 2.296], [-3.239, 1.87, 2.296], [-9.716, 0.0, 2.929], [-6.478, 0.0, 2.929], [-8.097, 2.805, 2.929], [-3.239, 0.0, 2.929], [-4.858, 2.805, 2.929], [0.0, 0.0, 2.929], [-1.619, 2.805, 2.929], [-9.718, -0.005, 4.926], [-6.485, 0.004, 4.96], [-8.098, 2.8, 4.926], [-3.24, 0.007, 4.907], [-4.855, 2.8, 4.928], [0.005, 0.005, 4.96], [-1.625, 2.8, 4.928], [-0.005, 1.894, 5.517], [-8.118, -0.953, 5.506], [-9.699, 1.852, 5.505], [-4.836, -0.941, 5.482], [-6.476, 1.894, 5.516], [-1.645, 4.669, 5.483], [-3.24, 1.857, 5.539], [-0.009, -0.004, 7.792], [-6.473, -0.005, 7.792], [-1.642, 4.687, 7.498], [-9.716, 1.846, 7.53], [-4.838, -0.923, 7.497], [-8.1, -0.959, 7.532], [-3.24, 1.843, 7.522], [-1.649, 2.825, 8.108], [-4.833, 2.824, 8.106], [-8.135, 2.804, 8.211], [-9.682, -0.0, 8.212], [-6.498, 1.889, 7.554], [-11.318, -0.916, 7.556], [-3.241, -0.013, 8.232], [-1.657, 2.87, 10.061], [-4.833, 2.869, 10.058], [-8.174, 2.677, 10.164], [-9.651, -0.127, 10.165], [-0.096, 2.03, 10.736], [-6.393, 2.03, 10.739], [-3.244, -0.058, 10.178], [-3.245, 1.827, 10.76], [-6.482, 0.085, 11.141], [-11.348, -2.717, 11.144], [-4.704, -1.115, 11.271], [-1.79, 4.492, 11.275], [-8.571, -1.327, 11.328], [-9.25, 1.477, 11.334], [-10.904, 0.327, 12.905], [-6.928, 3.13, 12.908], [-3.251, 0.349, 12.9], [-3.252, 3.118, 12.917], [-6.832, 0.248, 12.894], [-10.995, -2.554, 12.895], [-8.898, 1.697, 14.024], [-8.934, -1.108, 14.023], [-1.362, 4.548, 14.247], [-5.136, -1.063, 14.252], [-5.178, 1.684, 14.248], [-1.319, 1.686, 14.242], [-7.031, 3.132, 15.556], [-10.801, 0.329, 15.546], [-3.245, 0.363, 15.559], [-10.766, -2.532, 15.57], [-7.067, 0.273, 15.573], [-3.248, 3.07, 15.682], [-1.355, 4.527, 16.951], [-5.209, 1.702, 16.959], [-8.949, -1.092, 16.891], [-1.29, 1.699, 16.956], [-5.143, -1.084, 16.955], [-8.889, 1.713, 16.892], [-3.25, 3.062, 18.26], [-7.032, 0.251, 18.31], [-10.797, -2.554, 18.315], [-10.787, 0.361, 18.3], [-3.251, 0.356, 18.29], [-7.044, 3.168, 18.298], [-1.312, 1.704, 19.656], [-5.102, -1.099, 19.665], [-8.863, 1.704, 19.659], [-1.403, 4.509, 19.659], [-5.193, 1.703, 19.663], [-8.964, -1.102, 19.66], [-3.249, 0.376, 21.019], [-7.044, 3.186, 21.058], [-10.788, 0.376, 20.992], [-10.789, -2.58, 21.014], [-3.251, 3.048, 21.022], [-7.045, 0.223, 21.021], [-1.401, 4.503, 22.38], [-5.241, 1.722, 22.364], [-8.985, -1.098, 22.427], [-1.266, 1.708, 22.356], [-5.093, -1.098, 22.394], [-8.841, 1.718, 22.421]]}, "structure_relaxed_in_r2scan": {"lattice_angstrom": [[0.0, 5.61, 0.0], [-11.336, -2.805, 0.0], [-4.834, -0.063, 38.846]], "species": ["Pd", "V", "Pd", "V", "Pd", "V", "Pd", "Pd", "Pd", "Pd", "Pd", "Pd", "Pd", "V", "Zn", "Pd", "V", "O", "O", "O", "O", "O", "O", "O", "Zn", "Zn", "Zn", "Zn", "Zn", "Zn", "O", "O", "O", "O", "O", "O", "O", "Zn", "Zn", "Zn", "Zn", "Zn", "Zn", "Zn", "O", "O", "O", "O", "O", "O", "O", "Zn", "Zn", "Zn", "Zn", "Zn", "Zn", "Zn", "O", "O", "O", "O", "O", "O", "O", "Zn", "Zn", "Zn", "Zn", "Zn", "Zn", "Zn", "O", "O", "O", "O", "O", "O", "O", "Zn", "Zn", "Zn", "Zn", "Zn", "Zn", "Zn", "O", "O", "O", "O", "O", "O", "O", "Zn", "Zn", "Zn", "Zn", "Zn", "Zn", "Zn", "O", "O", "O", "O", "O", "O", "O", "Zn", "Zn", "Zn", "Zn", "Zn", "Zn", "Zn", "Zn", "Zn", "O", "O", "O", "O", "O", "Zn", "Zn", "Zn", "Zn", "O", "O", "Zn", "O", "O", "O", "O", "Zn", "Zn", "O", "Zn", "O", "O", "Zn", "Zn", "Zn", "Zn", "Pd", "Pd", "Pd", "Pd", "V", "V", "Pd", "Pd", "Pd", "Pd", "Pd", "Pd", "V", "V", "V", "Pd", "Pd", "Pd", "Pd", "Pd", "Pd", "Pd", "Pd", "Pd", "V", "V", "V", "Pd", "Pd", "Pd", "Pd", "Pd", "Pd", "Pd", "Pd", "Pd", "V", "V", "V", "Pd", "Pd", "Pd", "Pd", "Pd", "Pd", "Pd", "Pd", "Pd"], "cartesian_positions_angstrom": [[-9.724, 3.268, -15.205], [-9.758, 0.226, -15.217], [-6.03, 0.524, -15.116], [-2.13, 0.291, -15.084], [-2.146, 3.36, -15.041], [-6.012, 3.096, -15.099], [-4.011, 1.693, -13.765], [-0.249, 1.672, -13.799], [-4.33, 4.541, -13.692], [-7.842, -1.105, -13.743], [-11.097, 1.635, -13.567], [-8.247, 1.6, -13.594], [-2.138, 0.085, -12.626], [-6.201, 0.297, -12.547], [-2.035, 3.024, -12.56], [-6.063, 2.84, -12.547], [-9.746, 1.809, -11.23], [-6.448, 0.017, -10.774], [-9.741, 0.146, -10.73], [-11.147, 2.714, -10.708], [-1.645, 2.806, -10.645], [-8.353, 2.714, -10.662], [-3.11, 0.008, -10.579], [-4.966, 2.798, -10.54], [-8.148, -0.957, -10.215], [-0.029, 1.845, -10.167], [-4.7, -0.962, -10.112], [-3.317, 1.864, -10.08], [-1.534, 4.648, -9.995], [-6.593, 1.914, -10.0], [-8.088, -0.948, -8.267], [-11.327, -0.961, -8.211], [-4.868, -0.91, -8.136], [-3.244, 1.887, -8.091], [-6.518, 1.864, -8.085], [-1.599, 4.673, -8.061], [-9.721, 1.852, -8.055], [-9.713, 0.019, -7.57], [-8.175, 2.807, -7.516], [-4.874, 2.82, -7.508], [-3.236, 0.01, -7.494], [-11.274, 2.792, -7.5], [-1.591, 2.779, -7.5], [-6.506, -0.024, -7.505], [-9.712, -0.019, -5.561], [-6.488, -0.004, -5.538], [-8.093, 2.816, -5.524], [-3.246, -0.002, -5.518], [-4.863, 2.807, -5.529], [-0.004, 0.006, -5.507], [-1.611, 2.799, -5.526], [0.012, 1.87, -4.906], [-8.108, -0.936, -4.903], [-9.715, 1.856, -4.932], [-4.866, -0.934, -4.907], [-6.485, 1.871, -4.915], [-1.617, 4.675, -4.913], [-3.238, 1.874, -4.912], [0.0, 1.87, -2.929], [-8.097, -0.935, -2.929], [-9.716, 1.87, -2.929], [-4.858, -0.935, -2.929], [-6.478, 1.87, -2.929], [-1.619, 4.675, -2.929], [-3.239, 1.87, -2.929], [-9.716, 0.0, -2.296], [-6.478, 0.0, -2.296], [-8.097, 2.805, -2.296], [-3.239, 0.0, -2.296], [-4.858, 2.805, -2.296], [0.0, 0.0, -2.296], [-1.619, 2.805, -2.296], [-9.716, 0.0, -0.316], [-6.478, 0.0, -0.316], [-8.097, 2.805, -0.316], [-3.239, 0.0, -0.316], [-4.858, 2.805, -0.316], [0.0, 0.0, -0.316], [-1.619, 2.805, -0.316], [0.0, 1.87, 0.316], [-8.097, -0.935, 0.316], [-9.716, 1.87, 0.316], [-4.858, -0.935, 0.316], [-6.478, 1.87, 0.316], [-1.619, 4.675, 0.316], [-3.239, 1.87, 0.316], [0.0, 1.87, 2.296], [-8.097, -0.935, 2.296], [-9.716, 1.87, 2.296], [-4.858, -0.935, 2.296], [-6.478, 1.87, 2.296], [-1.619, 4.675, 2.296], [-3.239, 1.87, 2.296], [-9.716, 0.0, 2.929], [-6.478, 0.0, 2.929], [-8.097, 2.805, 2.929], [-3.239, 0.0, 2.929], [-4.858, 2.805, 2.929], [0.0, 0.0, 2.929], [-1.619, 2.805, 2.929], [-9.719, -0.005, 4.916], [-6.485, 0.006, 4.951], [-8.096, 2.8, 4.916], [-3.24, 0.008, 4.899], [-4.853, 2.801, 4.92], [0.005, 0.006, 4.951], [-1.626, 2.801, 4.92], [-0.005, 1.898, 5.53], [-8.118, -0.951, 5.516], [-9.697, 1.854, 5.515], [-4.833, -0.939, 5.495], [-6.474, 1.898, 5.53], [-1.646, 4.67, 5.496], [-3.24, 1.858, 5.551], [-0.009, -0.003, 7.807], [-6.471, -0.002, 7.806], [-1.645, 4.69, 7.503], [-9.717, 1.847, 7.533], [-4.835, -0.92, 7.502], [-8.099, -0.957, 7.534], [-3.24, 1.845, 7.528], [-1.65, 2.83, 8.133], [-4.83, 2.83, 8.133], [-8.138, 2.808, 8.229], [-9.678, 0.004, 8.23], [-6.498, 1.892, 7.563], [-11.319, -0.913, 7.564], [-3.24, -0.007, 8.259], [-1.645, 2.862, 10.085], [-4.84, 2.862, 10.084], [-8.178, 2.683, 10.178], [-9.642, -0.122, 10.179], [-0.079, 2.01, 10.729], [-6.406, 2.014, 10.731], [-3.243, -0.062, 10.2], [-3.242, 1.824, 10.783], [-6.567, 0.071, 11.164], [-11.255, -2.737, 11.161], [-4.703, -1.121, 11.308], [-1.786, 4.487, 11.31], [-8.532, -1.308, 11.331], [-9.29, 1.499, 11.331], [-10.92, 0.324, 12.9], [-6.905, 3.128, 12.903], [-3.248, 0.348, 12.914], [-3.249, 3.117, 12.936], [-6.804, 0.268, 12.925], [-11.022, -2.538, 12.923], [-8.893, 1.7, 13.999], [-8.933, -1.105, 13.996], [-1.359, 4.544, 14.235], [-5.134, -1.065, 14.24], [-5.184, 1.68, 14.25], [-1.309, 1.682, 14.245], [-7.048, 3.147, 15.573], [-10.78, 0.341, 15.556], [-3.245, 0.341, 15.602], [-10.754, -2.542, 15.555], [-7.075, 0.26, 15.557], [-3.248, 3.06, 15.686], [-1.355, 4.524, 16.94], [-5.228, 1.716, 16.954], [-8.962, -1.086, 16.891], [-1.267, 1.714, 16.947], [-5.137, -1.086, 16.944], [-8.868, 1.719, 16.888], [-3.25, 3.076, 18.249], [-7.032, 0.255, 18.318], [-10.791, -2.548, 18.311], [-10.781, 0.391, 18.299], [-3.25, 0.379, 18.258], [-7.046, 3.197, 18.296], [-1.307, 1.711, 19.644], [-5.068, -1.099, 19.658], [-8.844, 1.706, 19.65], [-1.427, 4.51, 19.648], [-5.192, 1.71, 19.654], [-8.981, -1.1, 19.653], [-3.246, 0.371, 21.034], [-7.04, 3.186, 21.061], [-10.793, 0.373, 20.977], [-10.793, -2.602, 20.983], [-3.249, 3.026, 21.034], [-7.036, 0.199, 20.99], [-1.412, 4.524, 22.37], [-5.245, 1.716, 22.349], [-9.009, -1.087, 22.402], [-1.255, 1.716, 22.338], [-5.08, -1.087, 22.395], [-8.82, 1.723, 22.383]]}}], "notes_on_the_results": {"notes": ["at electron barriers under 0.37 eV the Fermi level is inside r²SCAN's own conduction band, whose electrons may hold the barrier up", "in 1 of its 3 cells the two crystals have mixed, so the interface isn't abrupt: the barrier there is that of the mixed layer found, and not of the contact's own crystal and face, and the interface energy includes the heat of that reaction, as far as this thin cell and short search let it go", "the search could add or remove atoms at the chemical potentials given, as if from a reservoir, and the interface energy includes what that gained; had the two crystals been their only source, with pure elements left over, the same cells would give 1.17 J/m², or less if those elements reacted in turn"]}, "run_times": ["structure search with the learned potential PET-MAD, 3 runs (135 to 190 atoms): 1,053 to 1,394 s each on 16 vCPUs (AMD EPYC).", "r²SCAN relaxation in our DFT code, 3 runs (135 to 190 atoms): 307 to 507 s each on 16 vCPUs (AMD EPYC).", "r²SCAN single point in our DFT code (163 atoms): 1,691 s on 16 vCPUs (AMD EPYC).", "r²SCAN single point in our DFT code, 2 runs (135 to 190 atoms): 449 to 927 s each on 16 vCPUs (Intel Xeon)."]}